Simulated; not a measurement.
{"formula": "Zr2RuPdSb2", "space_group": "I-42d", "property": "second-order optical susceptibility", "method": {"name": "r²SCAN perturbation theory to third order, for the electrons at low frequency with the ions held", "program": "The DFT code, with our own scripts for the figures over directions", "known_error": "In our tests on CdTe, ZnGeP₂, GaAs and ZnO, whose gaps in r²SCAN are under 1.5 eV, the largest entries were 1.2, 1.2, 1.35 and 3.2 times those measured with infrared light (ZnO's by Zu et al., arXiv:2304.14532), and a smaller entry was far rougher."}, "notes": ["The response has local fields but no excitons, and keeps r²SCAN's own gap, which is about 1.0 eV on its k-mesh, though a mesh can miss the band edges.", "d is half of χ⁽²⁾, in Voigt's notation with x, y and z along a, b and c. Symmetry, and Kleinman's at low frequency, gives the entries that aren't listed, and all change sign in the inverted crystal.", "A powder's d is Kurtz and Perry's root mean square over orientations, which ignores phase matching. The largest d is a size, without its sign.", "A direction in square brackets is a lattice vector's.", "The values leave out spin–orbit coupling."], "caution": "The crystal's structure or ground state is in some doubt; see the notes after the results.", "structure": {"cell": {"a": 6.336, "c": 12.638}, "sites": [["Zr", "8d", 0.2443, 0.25, 0.125], ["Ru", "4a", 0, 0, 0], ["Pd", "4b", 0, 0, 0.5], ["Sb", "8d", 0.7559, 0.25, 0.125]], "relaxed_in": "r²SCAN", "starting_structure": "a calculated one from the Open Quantum Materials Database"}, "values": {"powder_d_pm_per_V": 31.9, "largest_d_with_pump_and_harmonic_polarised_alike_pm_per_V": 43.6, "light_polarised_for_that_d": "along [221]", "d_pm_per_V": {"d14": 37.7}, "refractive_indices_for_light_polarised": {"across c": 4.066, "along c": 4.09}, "miller_ratio_pm_per_V": 0.008}, "ground_state": {"method": "r²SCAN", "program": "dft", "energy_above_hull_meV_per_atom": 0, "magnetic_order": "none"}, "notes_on_the_results": {"notes": ["Miller's ratio is the powder's d over the cube of the mean linear susceptibility. The run bounds its own numerical error at 0.03 pm/V in an entry of d.", "The remaining notes are on the crystal's structure and ground state.", "Without spin–orbit coupling, a narrow gap in r²SCAN of a compound of Sb, Te, Hg or Tl can be too wide as well as too narrow."]}, "run_times": {"this_property": ["r²SCAN DFPT Raman tensors and χ⁽²⁾ with their ground state (12 atoms, 4×4×4 k-mesh, 6×6×6 k-mesh for the density and further k-points of its own for the field's response): 7.4 min on 16 vCPUs (Intel Xeon)."]}}